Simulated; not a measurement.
{"formula": "Fr2KLaCl6", "space_group": "Fm-3m", "property": "relaxed structure and formation energy", "method": {"name": "r²SCAN+rVV10", "program": "dft", "known_error": "On compounds with a large volume per atom in our tests, it missed measured formation enthalpies by 0.06 eV per atom and volumes by 1.7% on average."}, "notes": ["A learned potential took the relaxation's first steps, and DFT finished it. No distortion of lower symmetry was looked for, except any that an order of spins or orbitals brings, so the crystal may be unstable against one.", "The values with spin–orbit coupling rest on a further run, with no atom moved. All the others leave it out.", "The hull is built from a list of measured and predicted phases of these elements, in the same method. Most of those were relaxed by a learned potential and then loosely by DFT, which in a few left the potential's cell as it was.", "Our list of phases has no other structure of this formula, so none was compared.", "Nearly all the compounds of Fr from which the hull is built are copies of like elements' compounds, so a missing competing phase is likelier than usual.", "Francium has no stable isotope, so this crystal is radioactive.", "The gap of a halide in r²SCAN+rVV10 is typically 25 to 35% too narrow, by our tests."], "values": {"formation_energy_eV_per_atom": -2.512, "energy_above_hull_meV_per_atom": 30, "band_gap_eV": 5.52, "gap_is_direct": true, "least_direct_gap_eV": 5.52, "density_g_per_cm3": 3.77, "volume_Å3_per_atom": 36.88, "magnetic_order": "none", "formation_energy_with_spin_orbit_eV_per_atom": -2.511, "band_gap_with_spin_orbit_eV": 5.47, "least_direct_gap_with_spin_orbit_eV": 5.47, "dimensions_of_bonding": 3, "is_polar": false, "nearest_neighbours_Å": {"La–Cl": 2.76, "K–Cl": 2.93, "Fr–Cl": 4.03}, "neighbours": {"Fr": "12 Cl at 4.03 Å [FrCl₁₂ cuboctahedron]", "K": "6 Cl at 2.93 Å [KCl₆ octahedron]", "La": "6 Cl at 2.76 Å [LaCl₆ octahedron]", "Cl": "1 La at 2.76 Å, 1 K at 2.93 Å and 4 Fr at 4.03 Å"}, "lowest_mixture_of_other_formulas": [{"formula": "Fr2LaCl5", "space_group": "Pnma", "share_of_atoms": 0.4, "formation_energy_eV_per_atom": -2.603, "structure_is_by_analogy": true}, {"formula": "K2LaCl5", "space_group": "Pnma", "share_of_atoms": 0.4, "formation_energy_eV_per_atom": -2.618, "structure_is_from": "the Materials Project"}, {"formula": "FrCl", "space_group": "Pm-3m", "share_of_atoms": 0.2, "formation_energy_eV_per_atom": -2.266, "structure_is_by_analogy": true}], "energy_above_that_mixture_meV_per_atom": 30}, "structure": {"cell": {"a": 11.384}, "sites": [["Fr", "8c", 0.25, 0.25, 0.25], ["K", "4a", 0, 0, 0], ["La", "4b", 0.5, 0.5, 0.5], ["Cl", "24e", 0.2578, 0, 0]], "relaxed_in": "r²SCAN+rVV10", "before_relaxation": {"source": "a guess, made by putting other elements into another crystal's structure, with its cell estimated from like compounds, by learned potentials and a fit to DFT's volumes", "space_group": "Fm-3m", "cell": {"a": 11.582}, "sites": [["Fr", "8c", 0.25, 0.25, 0.25], ["K", "4a", 0, 0, 0], ["La", "4b", 0.5, 0.5, 0.5], ["Cl", "24e", 0.2585, 0, 0]]}}, "notes_on_the_results": {"notes": ["The formation energy is relative to bcc Fr (a calculated form, as the solid has never been made), bcc K, double hcp La and Cl₂ molecules.", "The relaxed crystal is itself among the listed phases, one built by analogy with a form of Cs₂KLaCl₆.", "No moments survive from a start with parallel spins.", "The band gap is direct, at Γ."]}, "run_times": {"relaxation_and_ground_state": ["The learned potential PET-MAD, first guess at the structure, which DFT may not use (10 atoms): 13 s on 4 vCPUs (Intel Xeon).", "r²SCAN+rVV10 single point, 2 runs (10 atoms): 16 s (16 k-points) and 43 s (3×3×3 k-mesh, spin-polarised) on 4 vCPUs (Intel Xeon).", "r²SCAN+rVV10 relaxation (10 atoms, 3×3×3 k-mesh, 6 steps): 74 s on 4 vCPUs (Intel Xeon).", "r²SCAN+rVV10 relaxation (10 atoms, 5×5×5 k-mesh, 2 steps): 12 s on 16 vCPUs (Intel Xeon).", "r²SCAN+rVV10 single point with band energies, 2 runs (10 atoms, 3×3×3 k-mesh): 19 s (bands at 2 k-points) and 24 s (bands at 22 k-points) on 4 vCPUs (Intel Xeon).", "r²SCAN+rVV10+SOC single point with band energies (10 atoms, 16 k-points, bands at 7 k-points): 35 s on 16 vCPUs (Intel Xeon).", "Together these used 25 vCPU-minutes."]}}